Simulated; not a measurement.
{"formula": "AcGeRuO6", "space_group": "P-31c", "property": "band gap", "method": {"name": "HSE06, without phonons or spin–orbit coupling", "program": "dft", "known_error": "In our one test on a magnet of a 4d or 5d metal HSE06's gap was about 2 eV wider than the measured one, and in 44 magnetic insulators of 3d metals it missed by 0.7 eV on average."}, "notes": ["Whether the gap is direct is judged in the zone of the magnetic cell, which is twice as large as the crystal's primitive cell and folds its bands.", "Excitations within a partly filled d shell can absorb light far below this gap.", "Spin–orbit coupling, which is left out, may change this gap.", "The remaining notes are on the crystal's structure and ground state.", "A non-collinear magnetic order, of which none was calculated, may be lower.", "The magnetic orders were compared without spin–orbit coupling, which is strong on Ru, and can change which is lowest.", "r²SCAN can choose the wrong magnetic order, or give one to a crystal that really has none."], "structure": {"cell": {"a": 5.113, "c": 10.758}, "sites": [["Ac", "2b", 0, 0, 0], ["Ge", "2c", "1/3", "2/3", 0.25], ["Ru", "2d", "2/3", "1/3", 0.25], ["O", "12i", 0.0075, 0.3831, 0.1504]], "relaxed_in": "r²SCAN", "starting_structure": "a calculated one from the Alexandria database"}, "values": {"band_gap_eV": 2.54, "gap_type": "indirect", "least_direct_gap_eV": 2.65, "band_gap_with_spin_orbit_eV": null}, "ground_state": {"method": "r²SCAN", "program": "dft", "energy_above_hull_meV_per_atom": 0, "band_gap_eV": 1.21, "band_gap_with_spin_orbit_eV": 1.2, "magnetic_order": "antiferromagnetic"}, "notes_on_the_results": {"notes": ["HSE06 with spin–orbit coupling isn't set up here for magnets. The change that the coupling makes in r²SCAN would leave a gap of 2.53 eV, but what it does to this partly filled shell there needn't hold in HSE06."]}, "run_times": {"this_property": ["HSE06 single point with band energies (36 atoms, 8 k-points, bands at 3 k-points, spin-polarised): 91 s on 32 vCPUs (Intel Xeon)."]}}